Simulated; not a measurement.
{"formula": "MoN", "space_group": "P6_3mc", "property": "relaxed structure and ground state", "method": {"name": "LAK", "program": "VASP 6.6.1", "in_general": "The crystal is relaxed with density functional theory in VASP, a plane-wave PAW code, using LAK, a meta-GGA functional, with spin. DFT starts from a learned potential's guess (PET-MAD or PET-OMat) where that lies near the starting structure, and from the starting structure too where the guess goes far. A few collinear magnetic orders are tried wherever a moment survives, and the relaxation keeps the starting symmetry unless such an order lowers it. All this is at 0 K, for perfectly ordered crystals, without zero-point energy, spin–orbit coupling, a Hubbard U or long-range dispersion forces. VASP gives the energies, forces and stresses, and our own optimiser moves the atoms and the cell, with the stress corrected for the finite cutoff."}, "values": {"volume_Å3_per_atom": 10.35, "density_g_per_cm3": 8.82, "formation_energy_eV_per_atom": -0.418, "band_gap_eV": 0.0, "magnetic_order": "none"}, "structure": {"cell": {"a": 5.799, "c": 5.685}, "sites": [["Mo", "2a", 0, 0, 0], ["Mo", "6c", 0.4834, 0.5166, 0.0048], ["N", "2b", "1/3", "2/3", 0.7284], ["N", "6c", 0.1665, 0.8335, 0.2612]], "relaxed_in": "LAK", "starting_structure": "a measured one from the Crystallography Open Database", "before_relaxation": {"space_group": "P6_3mc", "cell": {"a": 5.737, "c": 5.619}, "sites": [["Mo", "2a", 0, 0, 0], ["Mo", "6c", 0.4885, 0.5115, 0], ["N", "2b", "1/3", "2/3", 0.73], ["N", "6c", 0.1676, 0.8324, 0.2575]]}}, "measured": ["Measured at an unlisted temperature: a = 5.737 Å and c = 5.619 Å (Bull et al., Journal of Solid State Chemistry 177, 1488, 2004; COD 1532798). The relaxed volume is 3.4% larger. In the measured cell, the relaxed fractional coordinates put every atom within 0.06 Å of its measured place. One Mo atom's 2 nearest Mo in the measured crystal lie at a mean of 2.67 Å, and in the relaxed one the same atoms lie at a mean of 2.61 Å. Either the calculation or the measurement may be at fault, since published coordinates are often much less sure than the cell."], "notes_on_the_results": {"notes": ["Relaxed MoN: space group P6_3mc, 16 atoms in the primitive cell, 10.35 Å³ per atom, 8.82 g/cm³", "Neighbours: Mo1 has 6 N (3 at 2.15 and 3 at 2.24 Å) and 8 Mo (2 at 2.84 and 6 at 2.90 Å) [MoN₆ octahedron, angles 81 to 97°]. Mo2 has 6 N (2 at 2.16, 1 at 2.18 and 3 at 2.24 Å) and 8 Mo at 2.61 to 3.19 Å [MoN₆ octahedron, angles 81 to 106°]. N1 has 6 Mo (3 at 2.18 and 3 at 2.24 Å). N2 has 6 Mo (1 at 2.15, 2 at 2.16 and 3 at 2.24 Å).", "Formation energy: −0.418 eV per atom, from bcc Mo (space group Im-3m) and N₂ molecules.", "Magnetism: no moments. No lower state came from starting with parallel spins.", "Band gap (LAK): none, so it is a metal. The density of states at the Fermi level, averaged over about 0.1 eV, is 0.37 per eV per atom."]}, "run_times": {"this_calculation": ["VASP, LAK single point, 4 runs (16 atoms): from 3.8 min (6×6×6 k-mesh, light settings) to 8.2 min (6×6×6 k-mesh, spin-polarised, light settings) on 4 vCPUs (AMD EPYC), summing to 25 min.", "The learned potential PET-OMat, finite-difference Hessian to precondition DFT's relaxation, 2 runs (16 atoms): 8 to 9 s each on 4 vCPUs.", "VASP, LAK relaxation, 2 runs (16 atoms): 3.9 min (7×7×7 k-mesh, 3 steps) and 8.7 min (162 k-points, 6 steps) on 16 vCPUs.", "VASP, LAK single point with band energies (16 atoms, 7×7×7 k-mesh, bands at 84 k-points): 4.5 min on 16 vCPUs (Intel Xeon).", "Together these used 6.2 vCPU-hours."]}}